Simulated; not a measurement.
{"formula": "Hf3O3N2", "space_group": "Cm", "property": "point defect", "of": {"defect": "Hf vacancy", "site": ["Hf", "2a", 0.055, 0, 0.6908]}, "method": {"name": "HSE06 supercell at one k-point, with the atoms held where r²SCAN left them after a search in PBEsol, and corrected for its size", "program": "VASP 6.6.1, with our DFT code for the band gap and the permittivities, and pydefect 0.10.1 for the correction"}, "notes": ["At a charge of −2 or above, the vacancy's holes can bond the anions around it in many ways. So further starting structures brought those anions together, or moved one towards the empty site. The most promising new structures, if any, were also relaxed in r²SCAN, and count where it finds them clearly lower. A still lower one isn't ruled out.", "Only the nearest neighbours are listed, so longer bonds may be left out.", "The remaining notes are on the crystal's structure and ground state.", "The gap in r²SCAN is typically 20 to 30% too narrow, by our tests."], "caution": "Some of these results are doubtful; see the notes after them.", "structure": {"cell": {"a": 10.568, "b": 3.988, "c": 10.609, "beta": 90.64}, "sites": [["Hf", "2a", 0, 0, 0], ["Hf", "2a", 0.0063, 0, 0.3844], ["Hf", "2a", 0.055, 0, 0.6908], ["Hf", "2a", 0.6798, 0, 0.1912], ["Hf", "2a", 0.7188, 0, 0.4992], ["Hf", "2a", 0.7263, 0, 0.8844], ["O", "2a", 0.1095, 0, 0.1823], ["O", "2a", 0.5532, 0, 0.0202], ["O", "2a", 0.6149, 0, 0.6883], ["O", "2a", 0.8179, 0, 0.3276], ["O", "2a", 0.9054, 0, 0.8198], ["O", "2a", 0.9073, 0, 0.5551], ["N", "2a", 0.1588, 0, 0.8652], ["N", "2a", 0.1623, 0, 0.5205], ["N", "2a", 0.5637, 0, 0.3606], ["N", "2a", 0.8168, 0, 0.0552]], "relaxed_in": "r²SCAN", "starting_structure": "a calculated one from the Alexandria database"}, "values": {"host_band_gap_eV": 4.55, "stable_charges": null, "transition_levels": [{"charges": "+4/+2", "above_valence_band_eV": 0.72, "below_conduction_band_eV": 3.83}, {"charges": "+2/+1", "above_valence_band_eV": 1.22, "below_conduction_band_eV": 3.33}, {"charges": "+1/-4", "above_valence_band_eV": null, "below_conduction_band_eV": null}]}, "ground_state": {"method": "r²SCAN", "program": "our DFT code", "energy_above_hull_meV_per_atom": 58, "magnetic_order": "none"}, "notes_on_the_results": {"notes": ["Charges from +4 to −4 were calculated, in a supercell of 80 atoms whose images lie 10.6 Å apart. There, at one mean-value k-point, away from Γ, VASP relaxed 79 defect structures with PBEsol, and then, with r²SCAN, the best at each charge that the defect held. A relaxation stops, often at its first step in the second functional, once it is predicted to gain under 4 meV more in the first or 8 meV in the second, and that gain is counted. One that runs out of steps may have up to 50 meV left. The size correction (after Kumagai and Oba) uses a static permittivity of 13 to 22 by axis. Of three sites it is on the one that is lowest at a charge of −4, by 0.32 and 0.34 eV in PBEsol. Its other charges were started only there, and on another site its levels may differ. Of the six sites that Hf has, only three were calculated.", "VASP then ran HSE06 on ten of the defect's structures and on the perfect cell, with the atoms held. Those are the states that were stable in r²SCAN or might become so, and the hybrid hasn't tested any other charge. The valence-band top is the perfect cell's highest level, moved by r²SCAN's step from its k-point to the true top, and the gap of 4.5 eV is HSE06's by our DFT code. These values leave out spin–orbit coupling, which narrows the ground state's gap by 0.02 eV.", "The study in r²SCAN has these doubts. The closed shell at a charge of 0 came out unstable beside a stable open one, from whose structure it wasn't started. So a lower form or spin of it may have been missed, and its energy and levels aren't settled. The hybrid ran only on its structures, so a level beside a charge of 0 isn't settled here either.", "As the Fermi level rises through the gap, the defect's charge seems to go from +4 to +2, then +1, then −4. (+4/+2) lies 0.72 eV above the valence-band top and 3.83 eV below the conduction-band bottom. It takes more than one electron at once (negative U), and there the charge +3 lies 0.30 eV higher. (+2/+1) lies 1.22 eV above the valence-band top and 3.33 eV below the conduction-band bottom. (+1/−4) isn't settled, and came out 1.99 eV above the valence-band top and 2.56 eV below the conduction-band bottom. It takes more than one electron at once (negative U), and there the charge 0 lies 0.42 eV higher, −1 lies 1.41 eV higher, −2 lies 0.44 eV higher and −3 lies 0.01 eV higher.", "Counting from the valence-band top, the study from r²SCAN's energies, in the same gap, has (+4/+2) at 0.61 eV; (+2/+1) at 1.16 eV; (+1/−3) at 1.86 eV; (−3/−4) at 1.92 eV. Not all of that study's levels are settled.", "At a charge of −4, its 4 nearest O (at first 2.10 Å away) move about 0.2 Å outwards, and its 2 nearest N (at first 2.14 Å away) move about 0.25 Å outwards. At a charge of +1, with one unpaired electron and 68% of the atoms' spin on two N, one N atom nearby moves 1.5 Å, and then has 1 N at 1.17 Å, while one other N atom moves 1.4 Å. At a charge of +2, one N atom nearby moves 1.7 Å, and then has 1 N at 1.12 Å, while one other N atom moves 1.7 Å. At a charge of +4, one N atom nearby moves 2.8 Å away from the site, and then has 2 N at 1.18 Å.", "At a charge of +2, HSE06 leaves a force of 1.8 eV/Å, net of any in the perfect cell, on an atom, so that state might gain up to some tenths of an eV by relaxing.", "HSE06 often makes so wide a gap too narrow, by a few tenths of an eV or, in the widest, by over 2 eV, so levels may lie further from one edge or both than is given, and one just inside the true gap may be missed.", "The remaining notes are on the crystal's structure and ground state.", "The crystal lies 58 meV per atom above another structure of this formula, one from our own calculations in space group Cmc2_1."], "on_the_method": {"known_error": "This sort of defect wasn't checked systematically, but donors' levels deeper than 0.1 eV were 0.3 eV from measured ones on average, and anion vacancies' 0.5 eV."}}, "run_times": {"this_property": ["Our DFT code, r²SCAN single point (16 atoms, 48 k-points): 26 s on 4 vCPUs (Intel Xeon).", "Our DFT code, HSE06 single point with band energies (16 atoms, 24 k-points, bands at 5 k-points): 3.0 min on 16 vCPUs (Intel Xeon).", "Our DFT code, r²SCAN single point with band energies (16 atoms, 96 k-points, bands at 4 k-points): 47 s on 4 vCPUs (Intel Xeon).", "Our DFT code, r²SCAN DFPT Γ-point phonons, permittivity and Born charges with their ground state (16 atoms, 48 k-points, further k-points of its own for the field's response): 94 s on 16 vCPUs (Intel Xeon).", "pydefect, finite-size charge corrections, 93 runs: 1 to 4 s each on 4 vCPUs, summing to 2.7 min.", "Its runs, timed or not, include those on the perfect crystal, and the semilocal search for the defect's structures."]}}